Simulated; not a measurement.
{"formula": "Ca4RhGa", "space_group": "C2/c", "property": "Bader charges", "method": {"name": "r²SCAN, with Bader's analysis of the density", "program": "our DFT code", "known_error": "In our tests on over 100 crystals, our DFT code's and VASP's mean charges of an element differed by 0.01 e in the median, and by about 0.3 e at most, in perchlorates, where our DFT code's match a calculation with all the electrons."}, "notes": ["A Bader charge is not an oxidation state: in a salt it's usually smaller, and in an alloy it also counts how the atoms share the space.", "Our own script averages the atoms' charges, and gives any maximum of the density on a bond between two like atoms of a non-metal or metalloid to those atoms.", "Electrons between the atoms, as in an electride, count as an atom's unless the density has a maximum there."], "values": {"mean_charges_e": {"Ca": 1.2, "Rh": -2.16, "Ga": -2.65}, "mean_basin_volumes_Å3": {"Ca": 18.2, "Rh": 38.7, "Ga": 60.2}}, "structure": {"cell": {"a": 9.159, "b": 13.578, "c": 6.241, "beta": 117.63}, "sites": [["Ca", "8f", 0.1186, 0.1713, 0.0782], ["Ca", "8f", 0.2096, 0.4359, 0.3014], ["Rh", "4e", 0, 0.0027, 0.25], ["Ga", "4e", 0, 0.6351, 0.25]], "relaxed_in": "r²SCAN", "starting_structure": "a calculated one from the Alexandria database"}, "ground_state": {"method": "r²SCAN", "program": "our DFT code", "energy_above_hull_meV_per_atom": 29, "magnetic_order": "none"}, "run_times": {"this_property": ["Our DFT code, r²SCAN single point with Bader charges (12 atoms, 288 k-points): 20 s on 16 vCPUs (AMD EPYC)."]}}